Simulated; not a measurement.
{"formula": "LaPaN2Te", "space_group": "I4mm", "property": "refractive index and optical absorption", "method": {"name": "r²SCAN by independent particles, moved to HSE06's gap, without excitons, local fields, phonons or spin–orbit coupling", "program": "dft", "known_error": "In our tests on 54 crystals with direct gaps over 1.2 eV, it missed the refractive index measured below the gap by 3% on average, while Abbe numbers were about a quarter too high, and absorption near the edge was often only half the measured."}, "notes": ["The onsets share the error of HSE06's gap. In our three tests on gaps that end in an empty f level, HSE06 without spin–orbit coupling lay 0 to 1.1 eV above the measured optical gap.", "The remaining notes are on the crystal's structure and ground state.", "Few compounds of Pa have been made, so a missing competing phase is likelier than usual.", "The gap in r²SCAN is typically 20 to 30% too narrow, by our tests.", "With spin–orbit coupling a gap in r²SCAN is usually too narrow, so it needn't be nearer the real one than the gap without."], "caution": "Some of these results are doubtful; see the notes after them.", "values": {"refractive_index_at_long_wavelengths": 3.01, "electronic_permittivity": 9.06, "refractive_index_at_589_nm": 3.54, "refractive_index_at_589_nm_by_polarisation": {"across c": 3.68, "along c": 3.23}, "birefringence_at_long_wavelengths": 0.21, "birefringence_at_589_nm": 0.447, "abbe_number": null, "onset_of_direct_absorption_at_1_per_μm_eV": 2.11, "onset_above_band_gap_eV": 0.07, "onset_of_direct_absorption_at_10_per_μm_eV": 2.43, "direct_absorption_at_589_nm_per_μm": 1.0, "efficiency_of_an_ideal_solar_cell_0.5_μm_thick_by_direct_absorption_percent": 19.8}, "structure": {"cell": {"a": 4.026, "c": 13.046}, "sites": [["La", "2a", 0, 0, 0], ["Pa", "2a", 0, 0, 0.3239], ["N", "4b", 0, 0.5, 0.3941], ["Te", "2a", 0, 0, 0.6626]], "relaxed_in": "r²SCAN", "starting_structure": "a calculated one from the Alexandria database"}, "ground_state": {"method": "r²SCAN", "program": "dft", "energy_above_hull_meV_per_atom": 0, "magnetic_order": "none"}, "notes_on_the_results": {"notes": ["Every transition is moved up by 0.57 eV, which makes the least direct gap 2.04 eV, as in HSE06. That is also its band gap.", "The transition across r²SCAN's least direct gap, at Γ, is weak: its Kane energy 2|p|²/m is 0.36 eV, as a mean over polarisations (0.54 across c and 0.00 along c). That is summed over the 2 transitions within about 0.03 eV of the lowest. The first transition at that point whose mean Kane energy is 1 eV or more lies 0.28 eV higher.", "Some polarisation reaches 1 per μm at 2.08 eV, and at 2.48 eV all of them do, a spread of 0.40 eV. By axis, it is first reached at 2.08 eV across c and 2.48 eV along c.", "Up to 9 eV, the mean ε₂, smoothed by 0.1 eV, has peaks of 13 at 3.6 eV and 6.5 at 8.4 eV.", "Light of 589 nm lies above the direct gap, so the index there is the real part of a complex one, which we haven't tested and which can change fast with the wavelength. The mean index rises by 0.3517 from 656 to 486 nm, for an Abbe number of 7.2, which doesn't count, since the crystal absorbs at or near those wavelengths.", "Sunlight (AM1.5G) offers 13.8 mA/cm² above the band gap of 2.04 eV, of which a film 500 nm thick on a mirror, with no reflection at its front, absorbs 12.4. With only the radiative loss of a perfect absorber with that gap, a film's efficiency would be 19.8%.", "If p, d or f levels of Pa and Te form a band edge, spin–orbit coupling mixes them, which can brighten a weak or forbidden transition, though not one that parity forbids, and can shrink the spread between polarisations. r²SCAN misplaces the f levels of La and Pa, so the transitions from or to them are unreliable.", "Spin–orbit coupling, which is left out, narrows the least direct gap by 0.30 eV, and may move the onsets by as much. The absorption at 589 nm could then be much stronger. A solar cell's efficiency could be far from this one."]}, "run_times": {"this_property": ["HSE06 single point with band energies (5 atoms, 147 k-points, bands at 4 k-points): 62 s on 16 vCPUs (AMD EPYC).", "r²SCAN single point with independent-particle optics (5 atoms, 147 k-points, 70 bands, k·p interpolation between the k-points): 23 s on 4 vCPUs (AMD EPYC).", "r²SCAN single point with independent-particle optics (5 atoms, 147 k-points, 1 k-point for the optics, 32 empty bands): 10 s on 4 vCPUs (AMD EPYC).", "Together these used 19 vCPU-minutes."]}}